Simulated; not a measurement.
{"formula": "In3AlP4", "space_group": "P-43m", "property": "relaxed structure and formation energy", "method": {"name": "r²SCAN", "program": "dft", "known_error": "On compounds other than oxides and halides in our tests, it missed measured formation enthalpies by 0.06 eV per atom and volumes by 1.6% on average. Its competing phases and elements may have used one too. Put on one zero, their energies agreed within 0.13 meV per atom in nine of ten, but about one magnetic run in fifty ended in another state."}, "notes": ["A learned potential took the relaxation's first steps, and DFT finished it. No distortion of lower symmetry was looked for, except any that an order of spins or orbitals brings, so the crystal may be unstable against one.", "The hull is built from a list of measured and predicted phases of these elements, in the same method. Most of those were relaxed by a learned potential and then loosely by DFT, which in a few left the potential's cell as it was.", "Our list of phases has no other structure of this formula, so none was compared.", "The gap in r²SCAN is typically 20 to 30% too narrow, by our tests."], "structure": {"cell": {"a": 5.793}, "sites": [["In", "3c", 0, 0.5, 0.5], ["Al", "1a", 0, 0, 0], ["P", "4e", 0.2386, 0.2386, 0.2386]], "relaxed_in": "r²SCAN", "before_relaxation": {"source": "a calculated one from the Alexandria database", "space_group": "P-43m", "cell": {"a": 5.832}, "sites": [["In", "3c", 0, 0.5, 0.5], ["Al", "1a", 0, 0, 0], ["P", "4e", 0.2382, 0.2382, 0.2382]]}}, "values": {"formation_energy_eV_per_atom": -0.46, "energy_above_hull_meV_per_atom": 9, "cohesive_energy_eV_per_atom": 3.5, "band_gap_eV": 1.69, "gap_is_direct": true, "least_direct_gap_eV": 1.69, "density_g_per_cm3": 4.23, "volume_Å3_per_atom": 24.3, "magnetic_order": "none", "dimensions_of_bonding": 3, "is_polar": false, "nearest_neighbours_Å": {"Al–P": 2.39, "In–P": 2.55}, "neighbours": {"In": "4 P at 2.55 Å [InP₄ tetrahedron, angles 107 to 114°]", "Al": "4 P at 2.39 Å [AlP₄ tetrahedron]", "P": "1 Al at 2.39 Å and 3 In at 2.55 Å"}, "lowest_mixture_of_other_formulas": [{"formula": "InP", "space_group": "F-43m", "share_of_atoms": 0.75, "formation_energy_eV_per_atom": -0.378, "structure_is_from": "the Materials Project"}, {"formula": "AlP", "space_group": "F-43m", "share_of_atoms": 0.25, "formation_energy_eV_per_atom": -0.746, "structure_is_from": "the Materials Project"}], "energy_above_that_mixture_meV_per_atom": 9}, "measured": ["Measured on AlIn3P4 (alloy, P63mc): band gap 2.05 eV (nanostructure, 300 K, cathodoluminescence)."], "notes_on_the_results": {"notes": ["Through its 4 P, In shares corners with 8 In (In–P–In 107°) and 4 Al. Through its 4 P, Al shares corners with 12 In.", "The formation energy is relative to tetragonal In, fcc Al and black P (measured enthalpies usually start from red P or else from white P, which lies higher).", "The relaxed crystal is itself among the listed phases, one from Alexandria.", "No moments survive from a start with parallel spins.", "The band gap is direct, at Γ."]}, "run_times": {"relaxation_and_ground_state": ["The learned potential PET-MAD, first guess at the structure, which DFT may not use (8 atoms): 13 s on 4 vCPUs (AMD EPYC).", "r²SCAN single point, 2 runs (8 atoms): 7 s (256 k-points) and 9 s (54 k-points, spin-polarised) on 4 vCPUs.", "r²SCAN relaxation (8 atoms, 54 k-points, 3 steps): 4 s on 4 vCPUs (AMD EPYC).", "r²SCAN single point with band energies, 2 runs (8 atoms, 54 k-points): 5 s (bands at 8 k-points) and 7 s (bands at 19 k-points) on 4 vCPUs (AMD EPYC).", "Together these used 3.0 vCPU-minutes."]}}